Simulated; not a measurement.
{"formula": "Pd9Cu2Zn", "space_group": "P4/mmm", "property": "electric field gradients and quadrupole couplings", "method": {"name": "r²SCAN", "program": "our DFT code", "known_error": "In our tests on 74 crystals, 83 quadrupole couplings of various elements lay typically 10% from the measured ones, and within 25% four times in five, though small ones can be far off."}, "notes": ["The gradients are for atoms at rest. Vzz is the tensor's principal value of largest size. A coupling is the size of eQVzz/h, for the isotope's tabulated quadrupole moment Q (Stone, IAEA, INDC(NDS)-0833, 2021). A site's number counts its element's sites in the structure's order."], "caution": "Some of these results are doubtful; see the notes after them.", "values": {"sites": {"Pd1": {"Vzz_1e21_V_per_m2": -1.9, "asymmetry": 0.0, "isotope": "105Pd", "quadrupole_coupling_size_MHz": 30.3, "highest_NQR_line_MHz": 9.1}, "Pd2": {"Vzz_1e21_V_per_m2": 1.3, "asymmetry": 0.26, "isotope": "105Pd", "quadrupole_coupling_size_MHz": 20.8, "highest_NQR_line_MHz": 6.15}, "Pd3": {"Vzz_1e21_V_per_m2": 1.45, "asymmetry": 0.0, "isotope": "105Pd", "quadrupole_coupling_size_MHz": 23.1, "highest_NQR_line_MHz": 6.93}, "Pd4": {"Vzz_1e21_V_per_m2": null}, "Cu": {"Vzz_1e21_V_per_m2": 0.0}, "Zn": {"Vzz_1e21_V_per_m2": -0.15, "asymmetry": 0.0, "isotope": "67Zn", "quadrupole_coupling_size_MHz": 0.452, "highest_NQR_line_MHz": 0.136}}}, "structure": {"cell": {"a": 3.848, "c": 11.552}, "sites": [["Pd", "1a", 0, 0, 0], ["Pd", "2e", 0, 0.5, 0.5], ["Pd", "2g", 0, 0, 0.3345], ["Pd", "4i", 0, 0.5, 0.1684], ["Cu", "2h", 0.5, 0.5, 0.3342], ["Zn", "1c", 0.5, 0.5, 0]], "relaxed_in": "r²SCAN", "starting_structure": "a calculated one from the Alexandria database"}, "ground_state": {"method": "r²SCAN", "program": "our DFT code", "energy_above_hull_meV_per_atom": 19, "magnetic_order": "none"}, "notes_on_the_results": {"notes": ["In 10²¹ V/m², Vzz comes out as −0.28 (asymmetry 0.15) at Pd4. That isn't given as a value, since it changes much with the k-points.", "At Cu, Vzz is under 0.005 in size, and is counted as zero.", "The gradient at Pd1, Pd2 and Pd3 is what is left of large parts that cancel. In our repeats of gradients over 0.3 × 10²¹ V/m² that passed our other checks, our DFT code's and VASP's sizes differed by over a quarter at 3 of 36 sites of Pd and 12 of 55 of Pt.", "At Pd1, Pd2, Pd3 and Zn, a coarser mesh of k-points may change the gradient by up to a quarter, or by 0.04 × 10²¹ V/m² where it is small."]}, "run_times": {"this_property": ["Our DFT code, r²SCAN single point with electric field gradients (12 atoms, 1,152 k-points): 21 s on 16 vCPUs (AMD EPYC).", "Our DFT code, r²SCAN single point with electric field gradients (12 atoms, 486 k-points): 32 s on 4 vCPUs (AMD EPYC).", "Together these used 7.7 vCPU-minutes."]}}